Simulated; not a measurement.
{"formula": "Ba12InC18H4", "space_group": "C2/m", "property": "magnetic moments under pressure", "method": {"name": "r²SCAN+rVV10, from cells of slightly less and more volume with the shape and atoms relaxed, at 0 K", "program": "dft", "known_error": "In our tests of r²SCAN on three strongly magnetic metals, the net moment's fall with pressure was within 12% of the measured one in two of them, but three times too small in YFe₂, and in 29 crystals whose d ln m/d ln V was 1 or more, another meta-GGA found no magnetic order in half, and typically differed by a factor of two in the rest."}, "notes": ["The remaining notes are on the crystal's structure and ground state.", "r²SCAN+rVV10 can give a metal moments that are too large, or that the real one lacks, and can choose the wrong order."], "caution": "Some of these results are doubtful; see the notes after them.", "values": {"log_moment_slope_with_log_volume": 1.02, "hydrostatic_bulk_modulus_GPa": 44.4}, "structure": {"cell": {"a": 16.161, "b": 11.381, "c": 16.157, "beta": 90.45}, "sites": [["Ba", "4i", 0.0028, 0, 0.3071], ["Ba", "4i", 0.1893, 0, 0.5009], ["Ba", "4i", 0.3033, 0, 0.0001], ["Ba", "4i", 0.4959, 0, 0.8067], ["Ba", "8j", 0.095, 0.311, 0.5955], ["Ba", "8j", 0.0969, 0.1955, 0.0965], ["Ba", "8j", 0.1501, 0.1954, 0.847], ["Ba", "8j", 0.1558, 0.3047, 0.3468], ["In", "4i", 0.2515, 0, 0.25], ["C", "4g", 0, 0.3646, 0], ["C", "4h", 0, 0.1437, 0.5], ["C", "4i", 0.0153, 0, 0.8665], ["C", "4i", 0.0682, 0, 0.9289], ["C", "4i", 0.1297, 0, 0.9827], ["C", "4i", 0.1759, 0, 0.6795], ["C", "4i", 0.3171, 0, 0.8206], ["C", "4i", 0.3617, 0, 0.5207], ["C", "4i", 0.4247, 0, 0.5728], ["C", "4i", 0.4782, 0, 0.6346], ["C", "8j", 0.0566, 0.1538, 0.4421], ["C", "8j", 0.0579, 0.3566, 0.9435], ["C", "8j", 0.1709, 0.1153, 0.6745], ["C", "8j", 0.1783, 0.3848, 0.1749], ["H", "4e", 0.25, 0.25, 0], ["H", "4f", 0.25, 0.25, 0.5], ["H", "8j", 0.0031, 0.2502, 0.2487]], "relaxed_in": "r²SCAN+rVV10", "starting_structure": "a measured one from the Crystallography Open Database"}, "ground_state": {"method": "r²SCAN+rVV10", "program": "dft", "energy_above_hull_meV_per_atom": 183, "magnetic_order": "antiferromagnetic"}, "notes_on_the_results": {"notes": ["With 2% less and more volume (steps of 0.02 in ln V), and the shape and atoms relaxed, in the same magnetic order, the pressure changes by +0.93 and −0.85 GPa, which is a bulk modulus of 44.4 GPa. Each 1% of volume changes a by 0.30%, b by 0.38% and c by 0.32%, and the angles too.", "The integral of the spin density's size, which is 0.24 μB per atom, changes by −2.16% when squeezed and by +1.93% when stretched, so d ln m/d ln V is 1.02.", "Its elastic constants didn't settle whether the structure is mechanically stable, and these results are for it with its symmetry kept.", "The remaining notes are on the crystal's structure and ground state.", "Its volume ends 7% larger than in the measured structure from which it began, which is beyond the usual error.", "The crystal's relaxation began in space group Im-3 with 35 atoms in the primitive cell, and didn't keep that symmetry.", "Against the structure on which the magnetic orders were first compared, the lowest one's relaxation shifts atoms by up to 0.14 Å."]}, "run_times": {"this_property": ["r²SCAN+rVV10 relaxation in a fixed cell, 7 runs (140 atoms, 30 k-points, spin-polarised): from 4.7 min (1 step) to 14 min (6 steps) on 16 vCPUs (AMD EPYC), summing to 81 min."]}}